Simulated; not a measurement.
{"formula": "PdPtGa", "space_group": "Pnma", "property": "optical response and colour of a metal", "method": {"name": "r²SCAN", "program": "dft", "known_error": "In our tests on 21 metals, its reflectance near 633 nm missed the measured one by 4 percentage points in the median, but by 19 to 28 in copper, TiN and AuAl₂, and in an earlier test by 38 in VN."}, "notes": ["The spectrum is that of independent particles, without local fields or spin–orbit coupling. The free electrons' damping isn't calculated, but taken as 0.1 eV. The transitions between bands are smeared by 0.1 eV, and their lifetimes, which would smooth peaks and dips, are left out.", "A reflectance is a flat surface's at normal incidence, and the colour is that of its mirror reflection in daylight. They and ε are means over polarisations. The film is free-standing and has that mean ε, and the sunlight is AM1.5G. The sphere is far smaller than the wavelength, and a value for a range is a mean over photon energy.", "The lowest plasmon is taken as the first energy at which ε₁ rises through zero with an ε₂ under 2, or under 5 if that zero is sharp."], "values": {"unscreened_plasma_energy_of_free_electrons_eV": 4.65, "least_unscreened_plasma_energy_over_polarisations_eV": 3.82, "polarisation_of_plasmon_and_onset": "along c", "lowest_plasmon_eV": null, "interband_onset_eV": null, "reflectance_percent": {"450 nm": 51, "550 nm": 60, "633 nm": 63, "650 nm": 64}, "permittivity_at_633_nm": {"ε1": -8.4, "ε2": 22}, "interband_ε2": {"0.5 eV": 57, "0.75 eV": 46, "1 eV": 31, "1.25 eV": 27, "1.5 eV": 33, "2 eV": 20, "3 eV": 12, "5 eV": 6.6}, "plasmonic_quality_−ε1/ε2_at_633_nm": 0.39, "colour_CIELAB": {"L*": 82, "a*": 0, "b*": 8, "C*": 8}, "sunlight_absorbed_by_an_opaque_piece_percent": 38, "daylight_through_a_10_nm_film_percent": 25, "width_of_hyperbolic_range_eV": 0.0, "absorption_of_a_small_sphere_in_water_um2_per_um3": {"400 to 700 nm": 18, "700 to 1350 nm": 4.6}, "mean_interband_ε2_from_800_to_2500_nm": 36}, "structure": {"cell": {"a": 5.606, "b": 4.057, "c": 7.804}, "sites": [["Pd", "4c", 0.0418, 0.25, 0.2028], ["Pt", "4c", 0.1625, 0.25, 0.5664], ["Ga", "4c", 0.2109, 0.25, 0.8896]], "relaxed_in": "r²SCAN", "starting_structure": "a calculated one from the Alexandria database"}, "ground_state": {"method": "r²SCAN", "program": "dft", "energy_above_hull_meV_per_atom": 0, "magnetic_order": "none"}, "notes_on_the_results": {"notes": ["The free electrons' plasma energy is 4.65 eV (3.8 along a, 4.8 along b and 5.2 along c). The plasmon is given for light polarised along c, where the crystal conducts best. That polarisation's ε₁ first rises through zero at 1.27 eV, but with an ε₂ of 26 that is too damped to count as a plasmon. That polarisation has no plasmon up to 24 eV.", "For light polarised along c, the ε₂ of the transitions between bands is already over 1 at 0.3 eV, the lowest energy that is looked at, so no onset is given.", "At 633 nm, depending on the polarisation, it reflects 61% along a, 61% along b and 67% along c, a contrast of 7 points by the unrounded values.", "The absorption of a small sphere of it in water has no strong, clear peak between 0.5 and 5 eV, but rises to 59 μm² per μm³ by 5 eV. The sphere's plasmon needs ε₁ near −3.5 and a small ε₂.", "From 4.10 eV to 4.79 eV, ε₁ is negative for one polarisation and positive for another, and that is the widest of several such stretches. But to count as hyperbolic it has to be larger in size than ε₂ in both, and no such range is 0.05 eV wide. Within that stretch it comes nearest at 4.45 eV, where ε is 0.46 + 6.9i along a, −0.53 + 7.8i along b and −0.48 + 7.3i along c."]}, "run_times": {"this_property": ["r²SCAN single point with independent-particle optics (12 atoms, 336 k-points, 168-point k-mesh for the optics, 195 bands, k·p interpolation between the k-points): 2.8 min on 4 vCPUs (AMD EPYC)."]}}